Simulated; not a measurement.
{"formula": "Mg5Al(OH)13·4H2O", "space_group": "P1", "property": "electric field gradients and quadrupole couplings", "method": {"name": "r²SCAN+rVV10", "program": "dft", "known_error": "In our tests on 74 crystals, 83 quadrupole couplings of various elements lay typically 10% from the measured ones, and within 25% four times in five, though small ones can be far off."}, "notes": ["The gradients are for atoms at rest. Vzz is the tensor's principal value of largest size. A coupling is the size of eQVzz/h, for the isotope's tabulated quadrupole moment Q (Stone, IAEA, INDC(NDS)-0833, 2021). A site's number counts its element's sites in the structure's order.", "Our tests had no ²H. Where water or a CH₃, NH₃ or NH₄ group turns, a measured coupling is an average, and can be far smaller.", "The remaining notes are on the crystal's structure and ground state.", "The gap in r²SCAN+rVV10 is typically 20 to 30% too narrow, by our tests."], "caution": "Some of these results are doubtful; see the notes after them.", "values": {"sites": {"Mg1": {"Vzz_1e21_V_per_m2": 0.82, "asymmetry": 0.58, "isotope": "25Mg", "quadrupole_coupling_size_MHz": 3.96, "highest_NQR_line_MHz": 1.12}, "Mg2": {"Vzz_1e21_V_per_m2": 0.88, "asymmetry": 0.68, "isotope": "25Mg", "quadrupole_coupling_size_MHz": 4.26, "highest_NQR_line_MHz": 1.19}, "Mg3": {"Vzz_1e21_V_per_m2": 0.54, "asymmetry": 0.19, "isotope": "25Mg", "quadrupole_coupling_size_MHz": 2.62, "highest_NQR_line_MHz": 0.779}, "Mg4": {"Vzz_1e21_V_per_m2": 1.55, "asymmetry": 0.2, "isotope": "25Mg", "quadrupole_coupling_size_MHz": 7.44, "highest_NQR_line_MHz": 2.21}, "Mg5": {"Vzz_1e21_V_per_m2": 0.67, "asymmetry": 0.19, "isotope": "25Mg", "quadrupole_coupling_size_MHz": 3.23, "highest_NQR_line_MHz": 0.962}, "Al": {"Vzz_1e21_V_per_m2": -2.25, "asymmetry": 0.8, "Vzz_axis": "towards a neighbouring O", "isotope": "27Al", "quadrupole_coupling_size_MHz": 7.98, "highest_NQR_line_MHz": 2.18}, "O1": {"Vzz_1e21_V_per_m2": 10.6, "asymmetry": 0.59, "isotope": "17O", "quadrupole_coupling_size_MHz": 6.54, "highest_NQR_line_MHz": 1.85}, "O2": {"Vzz_1e21_V_per_m2": 13.3, "asymmetry": 0.06, "isotope": "17O", "quadrupole_coupling_size_MHz": 8.25, "highest_NQR_line_MHz": 2.47}, "O3": {"Vzz_1e21_V_per_m2": -14.1, "asymmetry": 0.8, "isotope": "17O", "quadrupole_coupling_size_MHz": 8.75, "highest_NQR_line_MHz": 2.39}, "O4": {"Vzz_1e21_V_per_m2": 11.7, "asymmetry": 0.09, "isotope": "17O", "quadrupole_coupling_size_MHz": 7.22, "highest_NQR_line_MHz": 2.16}, "O5": {"Vzz_1e21_V_per_m2": 12.0, "asymmetry": 0.96, "isotope": "17O", "quadrupole_coupling_size_MHz": 7.43, "highest_NQR_line_MHz": 1.98}, "O6": {"Vzz_1e21_V_per_m2": 11.2, "asymmetry": 0.38, "isotope": "17O", "quadrupole_coupling_size_MHz": 6.94, "highest_NQR_line_MHz": 2.03}, "O7": {"Vzz_1e21_V_per_m2": 13.8, "asymmetry": 0.06, "isotope": "17O", "quadrupole_coupling_size_MHz": 8.51, "highest_NQR_line_MHz": 2.55}, "O8": {"Vzz_1e21_V_per_m2": 11.8, "asymmetry": 0.07, "isotope": "17O", "quadrupole_coupling_size_MHz": 7.32, "highest_NQR_line_MHz": 2.19}, "O9": {"Vzz_1e21_V_per_m2": -13.7, "asymmetry": 0.83, "isotope": "17O", "quadrupole_coupling_size_MHz": 8.49, "highest_NQR_line_MHz": 2.31}, "O10": {"Vzz_1e21_V_per_m2": -13.3, "asymmetry": 0.82, "isotope": "17O", "quadrupole_coupling_size_MHz": 8.2, "highest_NQR_line_MHz": 2.23}, "O11": {"Vzz_1e21_V_per_m2": 11.0, "asymmetry": 0.38, "isotope": "17O", "quadrupole_coupling_size_MHz": 6.79, "highest_NQR_line_MHz": 1.98}, "O12": {"Vzz_1e21_V_per_m2": 14.7, "asymmetry": 0.02, "isotope": "17O", "quadrupole_coupling_size_MHz": 9.1, "highest_NQR_line_MHz": 2.73}, "O13": {"Vzz_1e21_V_per_m2": 12.2, "asymmetry": 0.23, "isotope": "17O", "quadrupole_coupling_size_MHz": 7.52, "highest_NQR_line_MHz": 2.23}, "O14": {"Vzz_1e21_V_per_m2": 12.1, "asymmetry": 0.21, "isotope": "17O", "quadrupole_coupling_size_MHz": 7.5, "highest_NQR_line_MHz": 2.23}, "O15": {"Vzz_1e21_V_per_m2": 8.97, "asymmetry": 0.76, "isotope": "17O", "quadrupole_coupling_size_MHz": 5.55, "highest_NQR_line_MHz": 1.53}, "O16": {"Vzz_1e21_V_per_m2": 14.4, "asymmetry": 0.07, "isotope": "17O", "quadrupole_coupling_size_MHz": 8.92, "highest_NQR_line_MHz": 2.67}, "O17": {"Vzz_1e21_V_per_m2": 12.3, "asymmetry": 0.03, "isotope": "17O", "quadrupole_coupling_size_MHz": 7.63, "highest_NQR_line_MHz": 2.29}, "H1": {"Vzz_1e21_V_per_m2": 4.61, "asymmetry": 0.01, "isotope": "2H", "quadrupole_coupling_size_MHz": 0.318, "highest_NQR_line_MHz": 0.239}, "H2": {"Vzz_1e21_V_per_m2": 3.72, "asymmetry": 0.04, "isotope": "2H", "quadrupole_coupling_size_MHz": 0.257, "highest_NQR_line_MHz": 0.195}, "H3": {"Vzz_1e21_V_per_m2": 4.19, "asymmetry": 0.0, "isotope": "2H", "quadrupole_coupling_size_MHz": 0.29, "highest_NQR_line_MHz": 0.218}, "H4": {"Vzz_1e21_V_per_m2": 3.7, "asymmetry": 0.12, "isotope": "2H", "quadrupole_coupling_size_MHz": 0.256, "highest_NQR_line_MHz": 0.199}, "H5": {"Vzz_1e21_V_per_m2": 3.99, "asymmetry": 0.12, "isotope": "2H", "quadrupole_coupling_size_MHz": 0.276, "highest_NQR_line_MHz": 0.215}, "H6": {"Vzz_1e21_V_per_m2": 3.75, "asymmetry": 0.03, "isotope": "2H", "quadrupole_coupling_size_MHz": 0.259, "highest_NQR_line_MHz": 0.197}, "H7": {"Vzz_1e21_V_per_m2": 4.67, "asymmetry": 0.0, "isotope": "2H", "quadrupole_coupling_size_MHz": 0.323, "highest_NQR_line_MHz": 0.242}, "H8": {"Vzz_1e21_V_per_m2": 4.17, "asymmetry": 0.01, "isotope": "2H", "quadrupole_coupling_size_MHz": 0.288, "highest_NQR_line_MHz": 0.217}, "H9": {"Vzz_1e21_V_per_m2": 2.78, "asymmetry": 0.14, "isotope": "2H", "quadrupole_coupling_size_MHz": 0.192, "highest_NQR_line_MHz": 0.151}, "H10": {"Vzz_1e21_V_per_m2": 1.63, "asymmetry": 0.25, "isotope": "2H", "quadrupole_coupling_size_MHz": 0.113, "highest_NQR_line_MHz": 0.091}, "H11": {"Vzz_1e21_V_per_m2": 2.13, "asymmetry": 0.22, "isotope": "2H", "quadrupole_coupling_size_MHz": 0.147, "highest_NQR_line_MHz": 0.118}, "H12": {"Vzz_1e21_V_per_m2": 3.55, "asymmetry": 0.03, "isotope": "2H", "quadrupole_coupling_size_MHz": 0.245, "highest_NQR_line_MHz": 0.186}, "H13": {"Vzz_1e21_V_per_m2": 4.88, "asymmetry": 0.0, "isotope": "2H", "quadrupole_coupling_size_MHz": 0.337, "highest_NQR_line_MHz": 0.253}, "H14": {"Vzz_1e21_V_per_m2": 4.25, "asymmetry": 0.07, "isotope": "2H", "quadrupole_coupling_size_MHz": 0.294, "highest_NQR_line_MHz": 0.226}, "H15": {"Vzz_1e21_V_per_m2": 4.08, "asymmetry": 0.04, "isotope": "2H", "quadrupole_coupling_size_MHz": 0.282, "highest_NQR_line_MHz": 0.214}, "H16": {"Vzz_1e21_V_per_m2": 4.2, "asymmetry": 0.09, "isotope": "2H", "quadrupole_coupling_size_MHz": 0.29, "highest_NQR_line_MHz": 0.224}, "H17": {"Vzz_1e21_V_per_m2": 4.24, "asymmetry": 0.1, "isotope": "2H", "quadrupole_coupling_size_MHz": 0.293, "highest_NQR_line_MHz": 0.227}, "H18": {"Vzz_1e21_V_per_m2": 2.95, "asymmetry": 0.06, "isotope": "2H", "quadrupole_coupling_size_MHz": 0.204, "highest_NQR_line_MHz": 0.156}, "H19": {"Vzz_1e21_V_per_m2": 4.86, "asymmetry": 0.0, "isotope": "2H", "quadrupole_coupling_size_MHz": 0.336, "highest_NQR_line_MHz": 0.252}, "H20": {"Vzz_1e21_V_per_m2": 4.22, "asymmetry": 0.0, "isotope": "2H", "quadrupole_coupling_size_MHz": 0.291, "highest_NQR_line_MHz": 0.219}, "H21": {"Vzz_1e21_V_per_m2": 4.23, "asymmetry": 0.02, "isotope": "2H", "quadrupole_coupling_size_MHz": 0.292, "highest_NQR_line_MHz": 0.221}}}, "structure": {"cell": {"a": 3.05, "b": 7.621, "c": 16.033, "alpha": 91.52, "beta": 90.14, "gamma": 100.63}, "sites": [["Mg", "1a", 0, 0, 0], ["Mg", "1a", 0.0122, 0.0109, 0.6684], ["Mg", "1a", 0.4958, 0.979, 0.5], ["Mg", "1a", 0.5078, 0.0105, 0.8367], ["Mg", "1a", 0.9915, 0.9742, 0.3324], ["Al", "1a", 0.4912, 0.9839, 0.1657], ["O", "1a", 0.0578, 0.1119, 0.218], ["O", "1a", 0.0633, 0.1258, 0.5516], ["O", "1a", 0.1021, 0.5173, 0.7815], ["O", "1a", 0.071, 0.1492, 0.8962], ["O", "1a", 0.4552, 0.4773, 0.2465], ["O", "1a", 0.4324, 0.8496, 0.2632], ["O", "1a", 0.4398, 0.8627, 0.6135], ["O", "1a", 0.4377, 0.8663, 0.9464], ["O", "1a", 0.5108, 0.459, 0.6267], ["O", "1a", 0.5314, 0.5014, 0.9396], ["O", "1a", 0.5532, 0.1235, 0.0718], ["O", "1a", 0.5561, 0.1136, 0.3855], ["O", "1a", 0.5936, 0.169, 0.7208], ["O", "1a", 0.7184, 0.4986, 0.0966], ["O", "1a", 0.9282, 0.8588, 0.1167], ["O", "1a", 0.9278, 0.8356, 0.4393], ["O", "1a", 0.9468, 0.8805, 0.7777], ["H", "1a", 0.148, 0.2529, 0.5488], ["H", "1a", 0.1485, 0.2409, 0.2248], ["H", "1a", 0.1999, 0.2731, 0.9067], ["H", "1a", 0.2872, 0.5174, 0.732], ["H", "1a", 0.3141, 0.5253, 0.8272], ["H", "1a", 0.4137, 0.7211, 0.2568], ["H", "1a", 0.4237, 0.7396, 0.6261], ["H", "1a", 0.439, 0.74, 0.9417], ["H", "1a", 0.5291, 0.3428, 0.6526], ["H", "1a", 0.5651, 0.4864, 0.1852], ["H", "1a", 0.5904, 0.5006, 0.0022], ["H", "1a", 0.5954, 0.2531, 0.0803], ["H", "1a", 0.6071, 0.2409, 0.3911], ["H", "1a", 0.7291, 0.4715, 0.276], ["H", "1a", 0.7479, 0.273, 0.7518], ["H", "1a", 0.8181, 0.5081, 0.614], ["H", "1a", 0.82, 0.4943, 0.9164], ["H", "1a", 0.853, 0.7268, 0.1093], ["H", "1a", 0.8668, 0.7084, 0.4431], ["H", "1a", 0.9489, 0.7542, 0.778], ["H", "1a", 1.0291, 0.4871, 0.0957]], "relaxed_in": "r²SCAN+rVV10", "starting_structure": "a calculated one from the Alexandria database"}, "ground_state": {"method": "r²SCAN+rVV10", "program": "dft", "energy_above_hull_meV_per_atom": 24, "magnetic_order": "none"}, "notes_on_the_results": {"notes": ["By Löwdin's projections, Al's p orbital along the axis of Vzz holds 0.43 electrons, and the two across it 0.41 each on average. These counts move charge from anions to cations, so they compare only between sites with like neighbours, and to about 0.03 electron. In our tests an imbalance of under 0.2 electron followed the gradient poorly.", "Where the asymmetry is near 1, Vzz's sign and axis say little."]}, "run_times": {"this_property": ["r²SCAN+rVV10 single point with electric field gradients (44 atoms, 120 k-points): 49 s on 16 vCPUs (Intel Xeon).", "r²SCAN+rVV10 single point (44 atoms, 120 k-points): 57 s on 16 vCPUs (Intel Xeon).", "Together these used 28 vCPU-minutes."]}}